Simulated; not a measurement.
{"material": "amorphous Ta₀.₇Al₀.₃O₂.₂ on Si", "family": "amorphous insulators on silicon, germanium and other cubic channels", "design": {"channel": "Si", "host": "Ta", "guest": "Al", "share": 0.3, "nitrogen": 0}, "what": "one periodic stack of amorphous Ta₀.₇Al₀.₃O₂.₂ and Si(001), with two interfaces", "formula": "Al11Ta25O95Si88", "method": "A stack is periodic, with two abrupt interfaces on Si(001), and has no native oxide, interlayer, hydrogen or fixed charge. The insulator has just enough extra anions to take the electrons of the faces' cut bonds. The insulator was melted and quenched between the faces by the learned potential PET-MAD, with every mass set to 25 u, under restraints that keep the channel whole, its back bonds free of anions, the anions apart and the film unpolarised. Then r²SCAN relaxed it for up to about eight steps at one k-point, with the channel's inner planes held, and lined up the two sides by the potentials at their atoms. The insulator's edges are medians over 6 cells of the glass alone, which PET-MAD quenched and r²SCAN relaxed. They are from PBE0 with 1/ε∞ of exact exchange, in one snapshot of PET-MAD's zero-point and 300 K vibrations. The channel's edges are HSE06's at r²SCAN's lattice, with the valence edge raised as spin–orbit coupling raises r²SCAN's. The code is our DFT code, but for the channel's lattice and spin–orbit shift and the glass's ε∞, which are VASP's.", "check_against_measurements": {"summary": "This method failed its check, against internal photoemission from one group on 12 channels and photoemission from seven groups on silicon. Between channels, a change in the insulator's conduction edge over the channel's valence edge was 0.68 eV off (root mean square), where 0.5 was allowed and predicting no change gives 0.70. A change of insulator was 0.69 eV off for electrons, against 0.64, and 0.87 for holes, against 0.92. Without silica, both were about twice as far off as predicting no change. Against internal photoemission, the conduction edges of insulators other than silica lay 0.5 eV too low on silicon, on average, and 0.5 eV too high on germanium. Barriers for holes were 0.7 eV too high on average, and Al₂O₃'s and HfO₂'s on silicon 0.9 to 2.3 eV too high. Nine of the alloy channels weren't compared, SiGe among them. The channel's gap, which the barrier for electrons subtracts, is unchecked, as are the density, the permittivity and the bonds.", "properties": {}}, "caveats": ["The potential feels no long-range field, and it sets where the ions near the interface end up, and so the interface's dipole. Melting eight pairs again in r²SCAN moved their mean barriers by up to 0.7 eV, and the standard errors leave that out.", "A stack has a gap if r²SCAN gives it over 0.3 eV at its one k-point. The others are averaged in, and the mean is unsound if they are the majority.", "By our own rule, a cell is partly crystallised if its cations' strongest Bragg peak is over half a perfect crystal's. Glassy ones have 0.15 to 0.4 of it, and some lie between.", "The hybrid's gaps of these glasses can miss those of real films by about 2 eV either way. Silica's is 9.9 eV against a measured 8.9 (Afanas'ev and Stesmans, 2000)."], "against_photoemission": "This very pair wasn't compared. In the check's Ta₂O₅ on Si, the barrier for holes is 0.53 eV above one group's measured value. This design may miss by another amount.", "this_stack": {"electron_barrier_ev": 1.204, "hole_barrier_ev": 3.769, "r2scan_gap_at_one_k_point_ev": 1.291}, "mean_of_all_stacks": {"electron_barrier_ev": 0.531, "hole_barrier_ev": 4.439, "percent_with_a_gap": 70.0}, "partly_crystallised": false, "strongest_bragg_peak_of_the_cations": 0.305, "mean_atom_of_the_channel_faces": {"bonds_to_insulator_anions": 2.0, "bonds_to_insulator_cations": 0.0, "bonds_along_the_face": 0.0, "share_with_under_four_bonds": 0.0}, "largest_force_left_ev_angstrom": 0.08, "quench_ps": 14.1, "structure_from_learned_potential": {"lattice_angstrom": [[10.88, 0.0, 0.0], [0.0, 10.88, 0.0], [0.0, 0.0, 33.026]], "sites_fractional": [["Si", 0.0276, 0.0013, 0.4065], ["Si", 0.2083, 0.2319, 0.412], ["Si", 0.0407, 0.5532, 0.4108], ["Si", 0.2539, 0.742, 0.3977], ["Si", 0.4451, 0.9499, 0.4102], ["Si", 0.7919, 0.2484, 0.4195], ["Si", 0.5389, 0.5115, 0.4135], ["Si", 0.738, 0.7249, 0.4105], ["Si", 0.119, 0.383, 0.3706], ["Si", 0.3712, 0.1274, 0.3751], ["Si", 0.13, 0.8729, 0.3619], ["Si", 0.3888, 0.606, 0.3688], ["Si", 0.6493, 0.3675, 0.3751], ["Si", 0.8761, 0.1136, 0.3713], ["Si", 0.6187, 0.8696, 0.3733], ["Si", 0.8813, 0.628, 0.3691], ["Si", 0.9957, 0.2496, 0.3303], ["Si", 0.256, 0.009, 0.3278], ["Si", 0.9975, 0.7501, 0.3263], ["Si", 0.251, 0.4949, 0.3287], ["Si", 0.5061, 0.2505, 0.3336], ["Si", 0.7439, 0.996, 0.3309], ["Si", 0.5013, 0.7466, 0.3291], ["Si", 0.7544, 0.4982, 0.3299], ["Si", 0.125, 0.125, 0.2882], ["Si", 0.375, 0.375, 0.2882], ["Si", 0.125, 0.625, 0.2882], ["Si", 0.375, 0.875, 0.2882], ["Si", 0.625, 0.125, 0.2882], ["Si", 0.875, 0.375, 0.2882], ["Si", 0.625, 0.625, 0.2882], ["Si", 0.875, 0.875, 0.2882], ["Si", 0.0, 0.0, 0.2471], ["Si", 0.25, 0.25, 0.2471], ["Si", 0.0, 0.5, 0.2471], ["Si", 0.25, 0.75, 0.2471], ["Si", 0.5, 0.0, 0.2471], ["Si", 0.75, 0.25, 0.2471], ["Si", 0.5, 0.5, 0.2471], ["Si", 0.75, 0.75, 0.2471], ["Si", 0.125, 0.375, 0.2059], ["Si", 0.375, 0.125, 0.2059], ["Si", 0.125, 0.875, 0.2059], ["Si", 0.375, 0.625, 0.2059], ["Si", 0.625, 0.375, 0.2059], ["Si", 0.875, 0.125, 0.2059], ["Si", 0.625, 0.875, 0.2059], ["Si", 0.875, 0.625, 0.2059], ["Si", 0.0, 0.25, 0.1647], ["Si", 0.25, 0.0, 0.1647], ["Si", 0.0, 0.75, 0.1647], ["Si", 0.25, 0.5, 0.1647], ["Si", 0.5, 0.25, 0.1647], ["Si", 0.75, 0.0, 0.1647], ["Si", 0.5, 0.75, 0.1647], ["Si", 0.75, 0.5, 0.1647], ["Si", 0.125, 0.125, 0.1235], ["Si", 0.375, 0.375, 0.1235], ["Si", 0.125, 0.625, 0.1235], ["Si", 0.375, 0.875, 0.1235], ["Si", 0.625, 0.125, 0.1235], ["Si", 0.875, 0.375, 0.1235], ["Si", 0.625, 0.625, 0.1235], ["Si", 0.875, 0.875, 0.1235], ["Si", 0.9992, 0.0037, 0.0819], ["Si", 0.2504, 0.2458, 0.0825], ["Si", 0.0003, 0.5055, 0.0817], ["Si", 0.2477, 0.7479, 0.0827], ["Si", 0.5044, 0.9974, 0.081], ["Si", 0.7506, 0.2456, 0.0825], ["Si", 0.5032, 0.499, 0.0824], ["Si", 0.7477, 0.7506, 0.0799], ["Si", 0.1263, 0.375, 0.0429], ["Si", 0.3754, 0.1201, 0.0408], ["Si", 0.1234, 0.875, 0.0422], ["Si", 0.3758, 0.624, 0.0423], ["Si", 0.6259, 0.3681, 0.0418], ["Si", 0.872, 0.1245, 0.0389], ["Si", 0.6231, 0.8732, 0.0356], ["Si", 0.8781, 0.63, 0.038], ["Si", 0.9859, 0.2716, 0.0018], ["Si", 0.2773, 0.9653, 0.0019], ["Si", 0.9747, 0.7894, 0.9979], ["Si", 0.2737, 0.4759, 0.0031], ["Si", 0.4761, 0.267, 0.0002], ["Si", 0.7594, 0.9927, 0.9934], ["Si", 0.478, 0.7537, 0.9961], ["Si", 0.7763, 0.4703, 0.0029], ["O", 0.9973, 0.5155, 0.4562], ["O", 0.3323, 0.4382, 0.7521], ["O", 0.1872, 0.2965, 0.4576], ["Ta", 0.8858, 0.8119, 0.5867], ["O", 0.4116, 0.2734, 0.6481], ["O", 0.3731, 0.4745, 0.5294], ["O", 0.1873, 0.1224, 0.6478], ["O", 0.3814, 0.7475, 0.7713], ["Ta", 0.0322, 0.3634, 0.841], ["O", 0.9839, 0.9414, 0.7526], ["O", 0.9443, 0.0044, 0.8322], ["O", 0.6037, 0.1015, 0.6266], ["Ta", 0.1211, 0.1092, 0.9222], ["O", 0.8653, 0.8868, 0.985], ["Ta", 0.7021, 0.3534, 0.577], ["O", 0.1258, 0.1086, 0.4179], ["O", 0.0903, 0.3608, 0.7251], ["O", 0.149, 0.8253, 0.8103], ["O", 0.4843, 0.231, 0.4901], ["O", 0.1703, 0.2447, 0.8214], ["O", 0.036, 0.2316, 0.8843], ["O", 0.6909, 0.6839, 0.8135], ["O", 0.1507, 0.6543, 0.4206], ["O", 0.5805, 0.2201, 0.7028], ["O", 0.8985, 0.2618, 0.8271], ["Ta", 0.2542, 0.0295, 0.7008], ["O", 0.5706, 0.9016, 0.8141], ["Ta", 0.055, 0.9911, 0.6359], ["O", 0.9601, 0.0364, 0.914], ["O", 0.8984, 0.7515, 0.8032], ["O", 0.8079, 0.796, 0.7207], ["Ta", 0.6965, 0.222, 0.7424], ["O", 0.9223, 0.515, 0.8504], ["O", 0.5172, 0.6714, 0.957], ["O", 0.0436, 0.8838, 0.5894], ["O", 0.7024, 0.5142, 0.9629], ["O", 0.7222, 0.9658, 0.4758], ["O", 0.5907, 0.3683, 0.9072], ["Ta", 0.9695, 0.5112, 0.6297], ["Ta", 0.4927, 0.7443, 0.8129], ["O", 0.6198, 0.3771, 0.7616], ["Al", 0.2196, 0.7674, 0.7629], ["O", 0.8119, 0.7586, 0.4512], ["O", 0.1287, 0.4612, 0.5211], ["Al", 0.0593, 0.8116, 0.9079], ["O", 0.1761, 0.7073, 0.8881], ["O", 0.2631, 0.1815, 0.8962], ["O", 0.7927, 0.2431, 0.9072], ["Ta", 0.869, 0.8885, 0.4876], ["O", 0.6197, 0.6275, 0.7411], ["Al", 0.9237, 0.1479, 0.5519], ["O", 0.4746, 0.5016, 0.6935], ["O", 0.6925, 0.6167, 0.8866], ["Ta", 0.5107, 0.3863, 0.5117], ["O", 0.7698, 0.1862, 0.5695], ["Al", 0.5059, 0.1455, 0.6632], ["O", 0.6999, 0.1955, 0.4545], ["O", 0.3839, 0.7761, 0.854], ["O", 0.3597, 0.512, 0.6088], ["Ta", 0.0417, 0.3625, 0.4812], ["O", 0.6322, 0.6253, 0.4221], ["O", 0.168, 0.9036, 0.665], ["Ta", 0.2355, 0.463, 0.5668], ["O", 0.2396, 0.9104, 0.7385], ["Ta", 0.338, 0.1654, 0.8441], ["O", 0.4795, 0.996, 0.4559], ["Ta", 0.8888, 0.1241, 0.8682], ["O", 0.3793, 0.2519, 0.7966], ["Al", 0.0389, 0.5238, 0.7368], ["O", 0.9129, 0.0129, 0.5252], ["O", 0.9158, 0.299, 0.4421], ["Ta", 0.5034, 0.4959, 0.7547], ["Ta", 0.8781, 0.9561, 0.7096], ["O", 0.8549, 0.42, 0.5954], ["Al", 0.9874, 0.2662, 0.6967], ["O", 0.718, 0.0598, 0.8703], ["O", 0.0477, 0.7599, 0.9569], ["O", 0.0955, 0.4367, 0.7925], ["O", 0.9209, 0.7682, 0.8837], ["O", 0.8462, 0.2815, 0.7213], ["Ta", 0.5928, 0.0869, 0.485], ["O", 0.375, 0.861, 0.9848], ["O", 0.6613, 0.1415, 0.7912], ["Ta", 0.6377, 0.1835, 0.9139], ["O", 0.1331, 0.6497, 0.7443], ["O", 0.1532, 0.9362, 0.8903], ["Ta", 0.2234, 0.3151, 0.7679], ["O", 0.1144, 0.5441, 0.6009], ["O", 0.6328, 0.4307, 0.6245], ["O", 0.488, 0.561, 0.8071], ["O", 0.5236, 0.2059, 0.9586], ["O", 0.0191, 0.1304, 0.5947], ["O", 0.2118, 0.0248, 0.9627], ["Ta", 0.4683, 0.4303, 0.6435], ["Al", 0.1204, 0.2368, 0.6183], ["O", 0.5847, 0.0461, 0.5386], ["O", 0.3118, 0.0074, 0.8306], ["O", 0.6819, 0.4333, 0.5259], ["O", 0.3801, 0.3789, 0.9872], ["O", 0.0631, 0.2172, 0.9639], ["Al", 0.9977, 0.8838, 0.802], ["O", 0.2284, 0.1719, 0.734], ["Al", 0.2469, 0.8673, 0.8518], ["O", 0.4133, 0.5416, 0.8979], ["O", 0.5321, 0.3106, 0.5654], ["O", 0.9887, 0.9349, 0.4489], ["O", 0.8814, 0.5465, 0.755], ["O", 0.9838, 0.0984, 0.6851], ["Ta", 0.7766, 0.6756, 0.7597], ["O", 0.4138, 0.0313, 0.6852], ["O", 0.7511, 0.9145, 0.5872], ["O", 0.7026, 0.0568, 0.9531], ["O", 0.5053, 0.4607, 0.4583], ["Ta", 0.585, 0.5348, 0.9212], ["O", 0.5098, 0.1423, 0.8649], ["O", 0.8839, 0.3747, 0.9877], ["Ta", 0.2462, 0.5604, 0.9054], ["O", 0.1612, 0.4433, 0.8776], ["O", 0.0226, 0.3318, 0.6467], ["Al", 0.6677, 0.0524, 0.5839], ["O", 0.2179, 0.5344, 0.9606], ["O", 0.9059, 0.9043, 0.6519], ["Al", 0.6105, 0.0482, 0.8299], ["O", 0.8849, 0.768, 0.5317], ["O", 0.9724, 0.2688, 0.5221], ["O", 0.7491, 0.0524, 0.7219], ["O", 0.3432, 0.8427, 0.4214], ["O", 0.8814, 0.6607, 0.6136], ["O", 0.9824, 0.5439, 0.6833], ["Ta", 0.8336, 0.6599, 0.8523], ["O", 0.2149, 0.3054, 0.5828]]}, "structure_after_r2scan": {"lattice_angstrom": [[10.88, 0.0, 0.0], [0.0, 10.88, 0.0], [0.0, 0.0, 33.026]], "sites_fractional": [["Si", 0.026, 0.0057, 0.4073], ["Si", 0.2071, 0.2347, 0.4119], ["Si", 0.0398, 0.5559, 0.4117], ["Si", 0.2523, 0.7445, 0.3991], ["Si", 0.4427, 0.9527, 0.4107], ["Si", 0.7842, 0.254, 0.419], ["Si", 0.5383, 0.5171, 0.4131], ["Si", 0.7324, 0.731, 0.4094], ["Si", 0.118, 0.3859, 0.3711], ["Si", 0.3697, 0.1292, 0.3754], ["Si", 0.1274, 0.8744, 0.3634], ["Si", 0.3867, 0.6091, 0.3695], ["Si", 0.6475, 0.3721, 0.375], ["Si", 0.8714, 0.1147, 0.3728], ["Si", 0.6136, 0.8732, 0.3728], ["Si", 0.8804, 0.6319, 0.3702], ["Si", 0.9947, 0.2496, 0.3308], ["Si", 0.2544, 0.0085, 0.3281], ["Si", 0.9978, 0.7509, 0.3266], ["Si", 0.2512, 0.4961, 0.3288], ["Si", 0.5063, 0.2509, 0.3334], ["Si", 0.7437, 0.9965, 0.3306], ["Si", 0.4998, 0.7462, 0.3288], ["Si", 0.7555, 0.5006, 0.3299], ["Si", 0.125, 0.125, 0.2882], ["Si", 0.375, 0.375, 0.2882], ["Si", 0.125, 0.625, 0.2882], ["Si", 0.375, 0.875, 0.2882], ["Si", 0.625, 0.125, 0.2882], ["Si", 0.875, 0.375, 0.2882], ["Si", 0.625, 0.625, 0.2882], ["Si", 0.875, 0.875, 0.2882], ["Si", 0.0, 0.0, 0.2471], ["Si", 0.25, 0.25, 0.2471], ["Si", 0.0, 0.5, 0.2471], ["Si", 0.25, 0.75, 0.2471], ["Si", 0.5, 0.0, 0.2471], ["Si", 0.75, 0.25, 0.2471], ["Si", 0.5, 0.5, 0.2471], ["Si", 0.75, 0.75, 0.2471], ["Si", 0.125, 0.375, 0.2059], ["Si", 0.375, 0.125, 0.2059], ["Si", 0.125, 0.875, 0.2059], ["Si", 0.375, 0.625, 0.2059], ["Si", 0.625, 0.375, 0.2059], ["Si", 0.875, 0.125, 0.2059], ["Si", 0.625, 0.875, 0.2059], ["Si", 0.875, 0.625, 0.2059], ["Si", 0.0, 0.25, 0.1647], ["Si", 0.25, 0.0, 0.1647], ["Si", 0.0, 0.75, 0.1647], ["Si", 0.25, 0.5, 0.1647], ["Si", 0.5, 0.25, 0.1647], ["Si", 0.75, 0.0, 0.1647], ["Si", 0.5, 0.75, 0.1647], ["Si", 0.75, 0.5, 0.1647], ["Si", 0.125, 0.125, 0.1235], ["Si", 0.375, 0.375, 0.1235], ["Si", 0.125, 0.625, 0.1235], ["Si", 0.375, 0.875, 0.1235], ["Si", 0.625, 0.125, 0.1235], ["Si", 0.875, 0.375, 0.1235], ["Si", 0.625, 0.625, 0.1235], ["Si", 0.875, 0.875, 0.1235], ["Si", 0.9981, 0.0046, 0.0823], ["Si", 0.2496, 0.2469, 0.083], ["Si", 0.9991, 0.5067, 0.0823], ["Si", 0.2469, 0.7486, 0.0833], ["Si", 0.5037, 0.9981, 0.0813], ["Si", 0.7499, 0.2462, 0.0827], ["Si", 0.5028, 0.4994, 0.0829], ["Si", 0.7469, 0.7519, 0.0802], ["Si", 0.1252, 0.377, 0.0439], ["Si", 0.374, 0.121, 0.0416], ["Si", 0.1216, 0.8752, 0.0431], ["Si", 0.3755, 0.6251, 0.0433], ["Si", 0.6246, 0.3695, 0.0422], ["Si", 0.8708, 0.1249, 0.0391], ["Si", 0.6222, 0.8748, 0.036], ["Si", 0.8766, 0.6309, 0.0385], ["Si", 0.9838, 0.2745, 0.0036], ["Si", 0.2747, 0.9665, 0.0035], ["Si", 0.9733, 0.7898, 0.9992], ["Si", 0.2733, 0.4779, 0.005], ["Si", 0.4745, 0.2684, 0.0018], ["Si", 0.7586, 0.9928, 0.9943], ["Si", 0.4757, 0.7562, 0.9978], ["Si", 0.7744, 0.4721, 0.004], ["O", 0.9934, 0.5168, 0.457], ["O", 0.3296, 0.4539, 0.7559], ["O", 0.1856, 0.299, 0.4578], ["Ta", 0.8807, 0.8353, 0.5818], ["O", 0.4051, 0.2954, 0.6524], ["O", 0.3672, 0.4841, 0.5297], ["O", 0.1828, 0.1356, 0.6488], ["O", 0.3808, 0.749, 0.7713], ["Ta", 0.03, 0.3726, 0.8439], ["O", 0.991, 0.9555, 0.7547], ["O", 0.9448, 0.0125, 0.8342], ["O", 0.5909, 0.1214, 0.6262], ["Ta", 0.1198, 0.115, 0.9243], ["O", 0.8642, 0.8866, 0.9852], ["Ta", 0.6924, 0.3626, 0.5781], ["O", 0.1255, 0.1113, 0.4187], ["O", 0.0862, 0.3849, 0.7263], ["O", 0.1501, 0.8326, 0.8116], ["O", 0.472, 0.2388, 0.4917], ["O", 0.1664, 0.2534, 0.8234], ["O", 0.0335, 0.2387, 0.8862], ["O", 0.6909, 0.705, 0.816], ["O", 0.1496, 0.6572, 0.4226], ["O", 0.5821, 0.2314, 0.7037], ["O", 0.8955, 0.2708, 0.8295], ["Ta", 0.2483, 0.0456, 0.7031], ["O", 0.5661, 0.9201, 0.8121], ["Ta", 0.0495, 0.0052, 0.6377], ["O", 0.9574, 0.0451, 0.9158], ["O", 0.8987, 0.7631, 0.8051], ["O", 0.8062, 0.8188, 0.7238], ["Ta", 0.6942, 0.2443, 0.7441], ["O", 0.9188, 0.5229, 0.8522], ["O", 0.5153, 0.6752, 0.9581], ["O", 0.0421, 0.895, 0.5926], ["O", 0.7017, 0.5192, 0.9639], ["O", 0.7285, 0.9915, 0.4765], ["O", 0.5896, 0.3717, 0.9093], ["Ta", 0.9606, 0.5327, 0.6279], ["Ta", 0.4952, 0.7589, 0.8127], ["O", 0.6128, 0.4006, 0.7608], ["Al", 0.2202, 0.7807, 0.7636], ["O", 0.8035, 0.7761, 0.4501], ["O", 0.1197, 0.4572, 0.5222], ["Al", 0.0596, 0.8171, 0.9102], ["O", 0.1811, 0.7185, 0.8892], ["O", 0.2614, 0.1873, 0.8979], ["O", 0.7905, 0.246, 0.9101], ["Ta", 0.8642, 0.8968, 0.4869], ["O", 0.6142, 0.6556, 0.745], ["Al", 0.9169, 0.1509, 0.5535], ["O", 0.4681, 0.5288, 0.6951], ["O", 0.6909, 0.6221, 0.8878], ["Ta", 0.5035, 0.3955, 0.5113], ["O", 0.7646, 0.1952, 0.571], ["Al", 0.4986, 0.1652, 0.6644], ["O", 0.6876, 0.2142, 0.455], ["O", 0.3887, 0.7885, 0.8545], ["O", 0.3507, 0.5258, 0.6097], ["Ta", 0.0369, 0.3609, 0.4801], ["O", 0.632, 0.6294, 0.424], ["O", 0.1583, 0.9199, 0.6698], ["Ta", 0.2283, 0.473, 0.5666], ["O", 0.2476, 0.9262, 0.7415], ["Ta", 0.3329, 0.1716, 0.8455], ["O", 0.4816, 0.9994, 0.4563], ["Ta", 0.8865, 0.1324, 0.8699], ["O", 0.3717, 0.2581, 0.7974], ["Al", 0.0335, 0.5456, 0.7337], ["O", 0.9045, 0.0008, 0.535], ["O", 0.9106, 0.3008, 0.4413], ["Ta", 0.497, 0.5209, 0.7563], ["Ta", 0.8808, 0.9783, 0.7129], ["O", 0.8445, 0.4348, 0.5976], ["Al", 0.9853, 0.2879, 0.6979], ["O", 0.7152, 0.0687, 0.8702], ["O", 0.0482, 0.7601, 0.9583], ["O", 0.0954, 0.4455, 0.7961], ["O", 0.9203, 0.7744, 0.8863], ["O", 0.8431, 0.3042, 0.7226], ["Ta", 0.5861, 0.0997, 0.4853], ["O", 0.3717, 0.8622, 0.9858], ["O", 0.6563, 0.167, 0.7933], ["Ta", 0.6346, 0.187, 0.9154], ["O", 0.1303, 0.6667, 0.7441], ["O", 0.1499, 0.9432, 0.8921], ["Ta", 0.2188, 0.33, 0.7704], ["O", 0.1068, 0.558, 0.5992], ["O", 0.6219, 0.4445, 0.6251], ["O", 0.4925, 0.575, 0.8104], ["O", 0.521, 0.2066, 0.96], ["O", 0.0116, 0.1448, 0.5969], ["O", 0.207, 0.0268, 0.9646], ["Ta", 0.4598, 0.4523, 0.6455], ["Al", 0.1147, 0.2513, 0.6199], ["O", 0.5794, 0.0564, 0.5388], ["O", 0.3062, 0.0134, 0.833], ["O", 0.6746, 0.4417, 0.5273], ["O", 0.3775, 0.3794, 0.9886], ["O", 0.0637, 0.2236, 0.9656], ["Al", 0.9996, 0.8938, 0.8037], ["O", 0.2153, 0.1887, 0.7352], ["Al", 0.2452, 0.8709, 0.8544], ["O", 0.4102, 0.5445, 0.8995], ["O", 0.5258, 0.319, 0.566], ["O", 0.9912, 0.9475, 0.4522], ["O", 0.8786, 0.566, 0.7544], ["O", 0.9848, 0.1201, 0.689], ["Ta", 0.7764, 0.6964, 0.7616], ["O", 0.4069, 0.0511, 0.6864], ["O", 0.739, 0.925, 0.5904], ["O", 0.6999, 0.0561, 0.9537], ["O", 0.5009, 0.467, 0.4581], ["Ta", 0.5838, 0.5393, 0.9226], ["O", 0.5057, 0.1506, 0.866], ["O", 0.8818, 0.3766, 0.9887], ["Ta", 0.2451, 0.5683, 0.9079], ["O", 0.1549, 0.4524, 0.8812], ["O", 0.0201, 0.3502, 0.6478], ["Al", 0.6586, 0.0648, 0.5848], ["O", 0.218, 0.5412, 0.9629], ["O", 0.8987, 0.9315, 0.6551], ["Al", 0.607, 0.0651, 0.8299], ["O", 0.8736, 0.7706, 0.5293], ["O", 0.9672, 0.2617, 0.5203], ["O", 0.7542, 0.0738, 0.7277], ["O", 0.3415, 0.8456, 0.423], ["O", 0.8824, 0.6852, 0.6107], ["O", 0.9755, 0.5651, 0.6816], ["Ta", 0.8321, 0.6691, 0.8546], ["O", 0.2125, 0.3169, 0.5848]]}, "definitions": "The barrier for holes is the channel's valence edge less the insulator's, and that for electrons is the insulator's conduction edge less the channel's. By our own rule, the glass's valence edge passes over one filled level for every 20 anions, which in oxides usually puts it 0.2 to 0.7 eV under the highest, and with nitrogen can put it further. Its conduction edge passes over up to as many empty levels that are spread over fewer than ten atoms.", "run_times": ["r²SCAN and HSE06 on the channel's crystal in our DFT code (8 atoms): 26 s on 16 vCPUs (Intel Xeon).", "melt, quench and vibrations of the glass with PET-MAD, 6 runs (96 atoms): 1,826 to 2,094 s each on 4 vCPUs (AMD EPYC).", "r²SCAN relaxation of the glass in our DFT code, 6 runs (96 atoms): 164 to 780 s each on 16 vCPUs (AMD EPYC).", "levels of the glass in our DFT code, once with HSE06 and twice with dielectric-dependent PBE0, 6 runs (96 atoms): 174 to 640 s each on 16 vCPUs (AMD EPYC, Intel Xeon).", "melt and quench of the insulator on the channel with PET-MAD, 10 runs (219 atoms): 446 to 1,293 s each on 16 vCPUs (AMD EPYC, Intel Xeon).", "r²SCAN relaxation of the stack in our DFT code, 10 runs (219 atoms): 100 to 221 s each on 16 vCPUs (AMD EPYC, Intel Xeon)."]}